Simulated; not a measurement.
{"formula": "In2Te5", "space_group": "C2/m", "property": "relaxed structure and formation energy", "method": {"name": "r²SCAN+rVV10", "program": "dft", "known_error": "On layered crystals in our tests, it missed measured formation enthalpies by 0.08 eV per atom and volumes by 1.9% on average. Its competing phases and elements may have used one too. Put on one zero, their energies agreed within 0.13 meV per atom in nine of ten, but about one magnetic run in fifty ended in another state."}, "notes": ["A learned potential took the relaxation's first steps, and DFT finished it. No distortion of lower symmetry was looked for, except any that an order of spins or orbitals brings, so the crystal may be unstable against one.", "The values with spin–orbit coupling rest on a further run, with no atom moved. All the others leave it out.", "The hull is built from a list of measured and predicted phases of these elements, in the same method. Most of those were relaxed by a learned potential and then loosely by DFT, which in a few left the potential's cell as it was.", "A label such as Te1 counts that element's sites, in the structure's order.", "The formation energy is relative to fcc In and trigonal Te.", "Without spin–orbit coupling, a narrow gap in r²SCAN+rVV10 of a compound of Sb, Te, Hg or Tl can be too wide as well as too narrow."], "values": {"formation_energy_eV_per_atom": -0.305, "energy_above_hull_meV_per_atom": 0, "cohesive_energy_eV_per_atom": 2.85, "band_gap_eV": 0.82, "gap_is_direct": false, "least_direct_gap_eV": 1.27, "density_g_per_cm3": 5.94, "volume_Å3_per_atom": 34.67, "magnetic_order": "none", "formation_energy_with_spin_orbit_eV_per_atom": -0.301, "band_gap_with_spin_orbit_eV": 0.81, "least_direct_gap_with_spin_orbit_eV": 1.14, "dimensions_of_bonding": 2, "is_polar": false, "nearest_neighbours_Å": {"In–Te": 2.74, "Te–Te": 3.04}, "neighbours": {"In": "4 Te (1 at 2.74, 2 at 2.85 and 1 at 2.88 Å) [InTe₄ tetrahedron, angles 99 to 120°]", "Te1": "4 Te at 3.04 Å", "Te2": "3 In (2 at 2.85 and 1 at 2.88 Å)", "Te3": "1 In at 2.74 Å and 2 Te at 3.04 Å"}, "shortest_distances_of_other_pairs_Å": {"In–In": 3.7}, "lowest_mixture_of_other_formulas": [{"formula": "In2Te3", "space_group": "Cc", "share_of_atoms": 0.714, "formation_energy_eV_per_atom": -0.42, "structure_is_from": "our own calculations"}, {"formula": "Te", "share_of_atoms": 0.286}], "energy_above_that_mixture_meV_per_atom": -6}, "measured": ["Measured on In2Te5 (phase not stated): formation enthalpy -191.7 kJ/mol.", "Measured on In2Te5 (phase not stated): formation enthalpy -175.3 kJ/mol (298.15 K).", "Measured on In2Te5 (C2/c): volume 35.19 Å³/atom (diffraction)."], "structure": {"cell": {"a": 13.619, "b": 4.325, "c": 9.984, "beta": 124.38}, "sites": [["In", "4i", 0.3837, 0, 0.6017], ["Te", "2a", 0, 0, 0], ["Te", "4i", 0.1795, 0, 0.6185], ["Te", "4i", 0.3996, 0, 0.1051]], "relaxed_in": "r²SCAN+rVV10", "before_relaxation": {"source": "a calculated one from the Alexandria database", "space_group": "C2/m", "cell": {"a": 14.183, "b": 4.372, "c": 10.43, "beta": 125.37}, "sites": [["In", "4i", 0.3813, 0, 0.6036], ["Te", "2a", 0, 0, 0], ["Te", "4i", 0.1793, 0, 0.611], ["Te", "4i", 0.4069, 0, 0.1043]]}}, "notes_on_the_results": {"notes": ["Through its 4 Te, In shares edges with 2 In, and corners with 2 In (In–Te–In 99°).", "The strongest bonds, judged by their lengths, form layers, and the shortest contact between those is Te–Te at 4.00 Å.", "Another structure of this formula, one built by analogy with a form of Ga₂Te₅, in space group I4/m, lies 3 meV per atom below the crystal, which counts as a tie, and has nearly the same volume.", "Another structure of this formula, a measured one (COD 2106460) in space group C2/c, is level with the crystal, and has nearly the same volume.", "No moments survive from a start with parallel spins.", "The band gap is indirect, from a point near k = (0.07, 0.2, 0.05) to the zone-boundary point k = (1, 0, −0.5). The least direct gap lies at a point near k = (0.91, 0, −0.31). Here k is in the reciprocal axes of the conventional cell."]}, "run_times": {"relaxation_and_ground_state": ["The learned potential PET-MAD, first guess at the structure, which DFT may not use (7 atoms): 20 s on 4 vCPUs (Intel Xeon).", "r²SCAN+rVV10 single point, 2 runs (7 atoms): 10 s (60 k-points) and 15 s (48 k-points, spin-polarised) on 4 vCPUs (AMD EPYC).", "r²SCAN+rVV10 relaxation, 2 runs (7 atoms): 10 s (81 k-points, 7 steps) and 11 s (180 k-points, 4 steps) on 16 vCPUs (AMD EPYC).", "r²SCAN+rVV10 single point with band energies, 3 runs (7 atoms, 108 k-points): from 6 s (bands at 56 k-points) to 11 s (bands at 180 k-points) on 16 vCPUs (AMD EPYC), summing to 24 s.", "r²SCAN+rVV10+SOC single point with band energies (7 atoms, 60 k-points, bands at 14 k-points): 9 s on 16 vCPUs (AMD EPYC).", "Together these used 17 vCPU-minutes."]}}